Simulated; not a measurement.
{"formula": "La2AuZnSi2", "space_group": "P-6m2", "property": "magnetic ground state among collinear orders", "method": {"name": "r²SCAN", "program": "dft", "known_error": "On metals with no moment on V to Ni or in an f shell in our tests, it told rightly whether a magnet has a net moment or is an antiferromagnet in 4 of 7, gave moments to 7 of 18 that have no magnetic order, and made weak magnets' moments several times too large. Its competing phases and elements may have used any of our builds. Put on one zero, their energies agreed within 0.13 meV per atom in nine of ten, but about one magnetic run in fifty ended in another state."}, "notes": ["The moments are spins alone, and a site's is that within a sphere whose radius is about 0.4 of its atom's shortest bond.", "The values with spin–orbit coupling rest on a further run, with no atom moved and the spins started along c. All the others leave it out."], "caution": "Some of these results are doubtful; see the notes after them.", "structure": {"cell": {"a": 4.276, "c": 8.782}, "sites": [["La", "2g", 0, 0, 0.2461], ["Au", "1c", "1/3", "2/3", 0], ["Zn", "1f", "2/3", "1/3", 0.5], ["Si", "1d", "1/3", "2/3", 0.5], ["Si", "1e", "2/3", "1/3", 0]], "relaxed_in": "r²SCAN", "starting_structure": "a calculated one from the Open Quantum Materials Database"}, "values": {"magnetic_order": "ferromagnetic", "kind_of_order_is_decided_in_this_method": false, "net_moment_μB_per_formula_unit": 0.3, "magnetisation_T": 0.025, "site_moments_μB": {"La": 0.04}, "spin_polarisation_at_fermi_level_percent": -17, "with_spin_orbit": {"net_spin_moment_μB_per_formula_unit": 0.42}, "without_it_on_the_same_k_points": {"net_spin_moment_μB_per_formula_unit": 0.4}, "list_of_orders": [{"order": "parallel spins", "energy_meV_per_magnetic_atom": -2.5}, {"order": "no moments", "energy_meV_per_magnetic_atom": 0}]}, "ground_state": {"method": "r²SCAN", "program": "dft", "energy_above_hull_meV_per_atom": 17}, "notes_on_the_results": {"notes": ["By their coarse meshes of k-points, the list's energies can be several meV off.", "The polarisation is averaged over about 0.1 eV, and is negative since it favours the minority spin.", "The magnetic order is undecided, since the lowest states are too close to rank with confidence. One of them has no moments, and the values are for another. DFT often gives a metal weak moments that the real one lacks, so this one's may not be real.", "This is the lowest state found from eight collinear starts. The list's distances and energies, per La, are from rougher runs with fewer k-points, on the structure relaxed from parallel spins. With the full k-points, and relaxed only where that promised a gain, the best other state lies 0.3 meV per La higher. Most of the moment lies outside the spheres of the atoms that count as magnetic, so these energies aren't couplings between those atoms' spins."]}}